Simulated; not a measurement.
{"title": "A matched pair for the selective deposition of HfO₂: Hf(NEtMe)₄, with no inhibitor, on Cu(111) and on InGaZnO₄", "precursor": "Hf(NEtMe)₄ [tetrakis(ethylmethylamido)hafnium]", "series": ["Selective deposition: each precursor, with no inhibitor, on two surfaces. The first is bare Cu(111), and the second is amorphous InGaZnO₄ with 6.9 OH per nm²", "Selective deposition: Hf(NEtMe)₄ [tetrakis(ethylmethylamido)hafnium], with no inhibitor, on two surfaces. The first is bare Cu(111), and the second is each member in turn"], "method": "Plane-wave PAW DFT, on periodic slabs. Learned potentials quenched any glass and proposed the poses and paths, and r²SCAN+rVV10 refined the lowest, so it gives the structures, bond lengths and charges. The other functionals' energies are single points on those structures, with hybrids only where the slab has a gap. A lower pose or path may exist, and only a few sorts of first reaction were searched.", "known_errors": "Such calculations failed our test of whether they predict a measured selectivity. A kinetic rule, which we fixed beforehand, turned their energies into a call of growth on one surface, on the other, or with no selectivity. It was right for 22 of 50 published cases (44%), where always saying “no selectivity” is right for 25. Of the 25 selective cases it got 6 and had 3 backwards, and it called 9 of the other 25 selective. Where all the functionals agreed it was right for 19 of 38. On 24 further cases it got 11, as does that same guess. This tests the slabs, the energies and that rule together, and says nothing of any one energy's accuracy. The simpler comparisons of rates that are given here weren't tested themselves, and neither they nor the methods' agreement should be read as a forecast of whether or where a film grows. Each surface is one small, ideal patch, which is taken to stay as it is. A rate is that of the most reactive site that was found, however scarce, so a face with few such sites can seem as reactive as one with many. Steps, grain boundaries, dirt, later reactions, the precursor's decomposition in the gas and the growth of nuclei are left out, so a ratio of first steps' rates isn't a film's selectivity. This method's transition states missed our check against measurements: r²SCAN+rVV10 put 18 of 19, mostly of small molecules on silicon and metals, lower against the gas than experiments do, and was off by 0.38 eV on average (76% of their mean size, or 3.7 decades in a rate at 250 °C), and rev-vdW-DF2 by 0.30 eV (59%). A second check judged r²SCAN+rVV10's mean errors by pass marks that we fixed beforehand. Its measurements are mostly of small molecules, and its desorptions mostly of weakly bound ones, near 200 K. The 55 free-energy barriers to desorption from metals were 22% off, mostly too high, which passes, but is no better than guessing one value for all (rev-vdW-DF2 was 30% off, mostly too low, and misses). Without Au and Ag r²SCAN+rVV10's error is 32%, which would miss. The 31 on bare oxides and graphite were 18% off, which passes (rev-vdW-DF2 was 29% off, and misses). The 20 prefactors of desorption were 1.5 decades off, mostly too high, which only just passes, but is no better than guessing one value for all. The 16 free-energy barriers to a first reaction on metals were 26% off, mostly too low, which misses (rev-vdW-DF2 was 26% off, mostly too low, and misses). The 14 free-energy barriers to a layer's decomposition on metals were 51% off, mostly too high, which misses, and is no better than guessing one value for all (rev-vdW-DF2 was 50% off, and misses). The worst was four times too high, in a perfect layer that left its fragments no free site, and 3 more layers gave no value. The 10 chances that a precursor reacts at a collision were 4.2 decades off, too high in 8, which misses, and is no better than guessing one value for all (rev-vdW-DF2 was 4.0 decades off, too high in 8, and misses). About half of those references are our estimates from the dose that saturates a face, whereas the calculation is for its best site. The 12 chances that H₂ or CH₄ reacts at a collision with a metal were 1.6 decades off, too high in 12, which passes (rev-vdW-DF2 was 1.0 decades off, too high in 10, and passes). The 43 full layers' densities were 27% off, which misses. On metals the outcome was right for 42 of 43 molecules that react on heating, and 18 of 27 that leave whole, which misses. Another 5 of its slowest cases hadn't ended. No rate was checked for a precursor of Mo, Ru or Hf, on a native oxide, or for any precursor on a layer. The InGaZnO₄ slab isn't in its lowest form. The values here count from the slab as it was prepared, unless they say otherwise.", "definitions": "Energies are electronic ones, in eV, with no zero-point term. A binding energy, a top and a reaction energy count from the surface and the molecule apart, and are negative where they lie lower. A reaction's top is its highest saddle, or what stands in for one, and its products may lie higher still. Its barrier is that top above the whole molecule's bound state, as it's given. No barrier was searched between that state and the gas or a path's start, so the desorption barrier is taken as the binding's size. A reaction's values are those of the site where its path was followed, and its product may lie lower at another. A table of the fastest reaction's rates takes each method's own fastest at each temperature. A star marks what is bound to the surface, and ·H a molecule or ligand that has taken up a hydrogen.", "rates": {"about": "Rates are by transition-state theory, from each named method's energies on r²SCAN+rVV10's structures, with a value for each temperature. The spread is the range of the methods' logarithms. rev-vdW-DF2 and optB88-vdW are close kin, so their agreement shows little. Gases are ideal, with their translation, rigid rotation, symmetry number and spin. Calculated vibrations are r²SCAN+rVV10's harmonic ones, of the whole molecule and of the surface's light atoms that it engages. A small imaginary one counts as real, and any under 50 cm⁻¹ is raised to that. Estimated vibrations come from a rule of ours, which turns a gas's rigid motions into soft vibrations and is fitted to calculated ones, so their prefactors are only typical ones. On 919 calculated states, most of them outside that fit, it misses the free energy's thermal part by 12% on average (about 13-fold in a rate at 280 °C), and by far more with bulky ligands, so it's shifted to match a like calculated state where there is one. Every site is taken to cover 0.2 nm², to match the calculated one, to ignore its neighbours and to trap each molecule that strikes it while it's empty. Desorption follows from that by detailed balance. “At once” marks a constant over kT/h, about 10¹³ s⁻¹, where this theory fails and no spread is given. A reaction's rate is how fast an unreacted site is converted for good, if that were its only reaction. A product can fall back until its by-product leaves, or until a further step uses it up, which is assumed to take a second. Only the time that a site spends unreacted is counted, so a rate can exceed that step's. An H atom that splits off an arriving molecule on a metal is assumed not to return. The rate includes the wait for a molecule, so it can't exceed the collisions, and methods that all reach that limit may still differ on the barrier. Tunnelling, other conformers and a weakly bound molecule's free gliding are left out, so the spread isn't the whole error. These are single steps on an ideal face, and not rates of growth.", "celsius": [150, 250, 350], "pressures_Pa": {"precursor": 10}}, "surfaces": {"Cu(111)": {"is": "bare Cu(111)", "work_function_eV": {"r²SCAN+rVV10": 4.94}}, "InGaZnO₄": {"is": "amorphous InGaZnO₄ with 6.9 OH per nm²", "note": "This is one patch of 1.2 nm² of one glass, whose sites differ from each other and from other patches'.", "slab's_band_edges_from_the_vacuum_eV": {"r²SCAN+rVV10": {"highest_filled": -5.87, "lowest_empty": -3.97}, "HSE06-D3(BJ)": {"highest_filled": -6.69, "lowest_empty": -3.65}}}}, "precursor_on_the_clean_surfaces": {"Cu(111)": {"cell": "1.48 nm², 108 atoms before the gas, 3×3 k-points and 510 eV", "whole_molecule": {"held_by": "3 bonds between its Hf and the face's Cu and 2 bonds between its N and the face's Cu", "shortest_distances_Å": {"its Hf to the face's Cu": 3.02, "its N to the face's Cu": 2.22}, "its_most_stretched_bond": "Hf–N, by 4%", "bader_charge_of_the_bound_molecule_e": 0.11, "binding_energy_eV": {"r²SCAN+rVV10": -1.93, "rev-vdW-DF2": -1.32, "optB88-vdW": -1.54, "spread": "0.61 eV (32%)"}, "vibrations": "calculated", "desorption": {"log10_prefactor_per_second_at_250_C": 21.7, "log10_rate_constant_per_second": {"r²SCAN+rVV10": [-0.3, 3.9, 6.7], "rev-vdW-DF2": [6.9, 9.7, 11.6], "optB88-vdW": [4.3, 7.7, 9.9], "spread": [7.2, 5.8, 4.9]}}}, "fastest_reaction_by_r²SCAN+rVV10_at_250_C": {"equation": "Hf(NEtMe)₄ → C₁₂H₃₁HfN₄* + H*, by C–H scission", "doubts": ["Some of these results are doubtful; see the notes after them."], "sort": "scission of one of its C–H bonds", "lengths_at_its_top_Å": {"C–H, parting": 1.64}, "bader_charge_of_the_gas's_atoms_at_its_end_e": 0.3, "barrier_eV": {"r²SCAN+rVV10": 0.6, "rev-vdW-DF2": 0.56, "optB88-vdW": 0.61, "spread": "0.05 eV (8%)"}, "reaction_energy_eV": {"r²SCAN+rVV10": -1.64, "rev-vdW-DF2": -1.05, "optB88-vdW": -1.23, "spread": "0.59 eV (36%)"}, "vibrations": "calculated and estimated", "log10_prefactor_per_second_at_250_C": 13.6, "notes_on_the_results": {"doubts": ["By r²SCAN+rVV10 at 250 °C its H could return within a second, so its rate holds only if that H is carried off."]}}, "log10_rate_of_the_fastest_reaction_per_site_per_second": {"r²SCAN+rVV10": [4.1, 4.1, 4.0], "rev-vdW-DF2": [4.1, 3.6, 2.6], "optB88-vdW": [4.1, 4.0, 3.7], "spread": [0.0, 0.5, 1.4]}, "other_reactions": [{"equation": "Hf(NEtMe)₄ → Hf(NEtMe)₃* + NEtMe*", "doubts": ["Some of these results are doubtful; see the notes after them."], "r²SCAN+rVV10": {"reaction_energy_eV": -2.09}, "notes_on_the_results": {"doubts": ["At 250 °C its product mostly falls back.", "Its reaction energy is that of a lower form of the product, to which no way was calculated."]}}]}, "InGaZnO₄": {"cell": "2.33 nm², 210 atoms before the gas, 1×1 k-points and 540 eV", "doubts": ["Some of these results are doubtful; see the notes after them."], "whole_molecule": {"held_by": "1 bond between its Hf and the face's O, 1 bond between its N and the face's Ga and 1 hydrogen bond between its N and the face's H", "shortest_distances_Å": {"its Hf to the face's O": 2.04, "its N to the face's Ga": 1.94, "its N to the face's H": 1.72}, "its_most_stretched_bond": "Hf–N, by 21%", "bader_charge_of_the_bound_molecule_e": 0.17, "binding_energy_eV": {"r²SCAN+rVV10": -2.62, "rev-vdW-DF2": -2.25, "optB88-vdW": -2.73, "HSE06-D3(BJ)": -2.55, "spread": "0.48 eV (18%)"}, "vibrations": "calculated", "desorption": {"log10_prefactor_per_second_at_250_C": 22.4, "log10_rate_constant_per_second": {"r²SCAN+rVV10": [-7.3, -1.6, 2.2], "rev-vdW-DF2": [-3.0, 1.9, 5.2], "optB88-vdW": [-8.6, -2.7, 1.3], "HSE06-D3(BJ)": [-6.5, -1.0, 2.7], "spread": [5.6, 4.6, 3.9]}}}, "fastest_reaction_by_r²SCAN+rVV10_at_250_C": {"equation": "O–H* + Hf(NEtMe)₄ → O–Hf(NEtMe)₃* + HNEtMe", "sort": "exchange of its NEtMe with the face's O–H", "lengths_at_its_top_Å": {"O–H, parting": 1.19, "H–N, forming": 1.3, "Hf–O, forming": 2.91}, "barrier_eV": {"r²SCAN+rVV10": 0.09, "rev-vdW-DF2": 0.07, "optB88-vdW": 0.08, "HSE06-D3(BJ)": 0.11, "spread": "0.04 eV"}, "reaction_energy_with_the_by_product_in_the_gas_eV": {"r²SCAN+rVV10": -2.23, "rev-vdW-DF2": -1.94, "optB88-vdW": -2.27, "HSE06-D3(BJ)": -2.22, "spread": "0.33 eV (15%)"}, "the_same_with_the_product_settled_to_a_lower_form_which_the_rates_do_not_use_eV": {"r²SCAN+rVV10": -2.9, "rev-vdW-DF2": -2.53, "optB88-vdW": -2.87, "HSE06-D3(BJ)": -2.87, "spread": "0.37 eV (13%)"}, "desorption_barrier_of_the_by_product_eV": {"r²SCAN+rVV10": 1.08, "rev-vdW-DF2": 0.95, "optB88-vdW": 1.13, "HSE06-D3(BJ)": 0.99, "spread": "0.18 eV (17%)"}, "vibrations": "calculated", "log10_prefactor_per_second_at_250_C": 12.8}, "log10_rate_of_the_fastest_reaction_per_site_per_second": {"r²SCAN+rVV10": [4.1, 4.1, 4.0], "rev-vdW-DF2": [4.1, 4.1, 4.0], "optB88-vdW": [4.1, 4.1, 4.0], "HSE06-D3(BJ)": [4.1, 4.1, 4.0], "spread": [0.0, 0.0, 0.0]}, "other_reactions": [{"equation": "Hf(NEtMe)₄ → Hf(NEtMe)₃* + NEtMe*", "doubts": ["Some of these results are doubtful; see the notes after them."], "r²SCAN+rVV10": {"reaction_energy_eV": -1.8}, "notes_on_the_results": {"doubts": ["At 250 °C its product mostly falls back.", "Another proposed path, which might be lower, came to nothing in DFT.", "One of its bonds parts where no saddle was located, so its saddle is that of another stage."]}}], "notes_on_the_results": {"doubts": ["The face has rearranged under the bound molecule, in that 1 of its Ga–O bonds parted. The binding includes that, and no barrier to it was searched for.", "The bound molecule has a bond far longer than in the gas (Hf–N, by 21%), so it's only loosely called whole."]}}}, "comparison": {"about": "These are calculated steps on ideal slabs, and no forecast of whether or where a film grows, even where the methods agree. A rule that we built on such steps called 22 of 50 published cases of selective deposition rightly (44%), where always saying “no selectivity” gets 25. What follows comes from the same states as the rates above. The precursor's uptake is how often an empty site gains it for at least a second. Where the bound molecule stays that long, every collision is assumed to count, less any that a calculated saddle before that state turns back. Otherwise it's the collisions times the chance of its likeliest reaction that leaves its central atom there. It has a range where a product can fall back or carry that atom off, or where the whole molecule, if it ignored its neighbours, would fill most sites but leaves within a second, as the further step that uses that state up takes a second or no time. Where r²SCAN+rVV10 has a by-product leave within that second, its calculated exit is the further step, and gives no range.", "log10_of_the_precursor's_uptake_on_Cu(111)_over_that_on_InGaZnO₄": {"r²SCAN+rVV10": [0.0, 0.0, 0.0], "rev-vdW-DF2": [0.0, -0.4, -1.5], "optB88-vdW": [0.0, 0.0, -0.3], "spread": [0.0, 0.4, 1.5]}, "at_250_C": "By r²SCAN+rVV10, on Cu(111) the precursor is taken up by reacting (Hf(NEtMe)₄ → C₁₂H₃₁HfN₄* + H*, by C–H scission), at about 10^4 s⁻¹. On Cu(111) that holds only if the H that it loses doesn't return. On InGaZnO₄ the precursor binds by 2.6 eV and stays, and is assumed to be taken up at every collision, which is an upper limit, as any barrier on its way in is left out. On InGaZnO₄ its bound state already has a bond far longer than in the gas, and so is partly reacted. On InGaZnO₄ the face has to rearrange to reach its bound state. Its calculated uptake is within tenfold on the two by all 3 methods. It's over 1 s⁻¹ on both by all 3 methods."}, "run_times": {"about": "Measured hours of all the calculations that this pair draws on, most of which other records share. A card is a GPU.", "programs": ["dft", "dft", "PET-MAD-S 1.6.0", "dft-python", "simple-dftd3 1.7"], "r²SCAN+rVV10": {"core_hours": 1592.17}, "rev-vdW-DF2": {"core_hours": 72.58}, "optB88-vdW": {"core_hours": 66.88}, "HSE06-D3(BJ)": {"core_hours": 103.17}, "searches, and other runs": {"core_hours": 306.89, "card_hours": 0.14}}}